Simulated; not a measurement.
{"formula": "C6H4Cu2N4S2", "space_group": "P2_1/c", "property": "large polarons", "method": {"name": "r²SCAN+rVV10, by Fröhlich's model and Feynman's solution of it, from the band masses, the Born charges and the vibrations at Γ, with the response to a field in r²SCAN", "program": "dft", "known_error": "In our tests on six simple semiconductors and halides, the electrons' coupling lay within 20% of the value that follows from measurements in five (listed by Devreese, arXiv:cond-mat/0004497) and was half of it in CuCl (whose measured phonon we took from memory), and holes, edges of d or f bands and compounds of Pb, Bi or Po weren't tested."}, "notes": ["Masses are in electron masses, at the polar phonons' energy from each band edge, and α is the Fröhlich coupling. The model leaves out short-range forces, which can trap a carrier whatever its α.", "Here k is in the reciprocal vectors of the cell that is given.", "The remaining notes are on the crystal's structure and ground state.", "r²SCAN+rVV10 puts Cu's and Ag's filled d levels too high, so such a compound's gap is typically 0.6 to 1.1 eV too narrow, and can close."], "caution": "Some of these results are doubtful; see the notes after them.", "values": {"electron_frohlich_coupling": null, "electron_polaron_binding_meV": null, "electron_polaron_mass_m_e": null, "hole_frohlich_coupling": 1.35, "hole_polaron_binding_meV": 30, "hole_polaron_mass_m_e": 2.3, "mean_longitudinal_polar_phonon_meV": 22}, "structure": {"cell": {"a": 5.729, "b": 13.639, "c": 6.394, "beta": 113.13}, "sites": [["Cu", "4e", 0.1814, 0.1785, 0.1295], ["C", "4e", 0.2498, 0.5034, 0.8814], ["C", "4e", 0.3729, 0.5753, 0.0383], ["C", "4e", 0.3979, 0.6705, 0.5586], ["N", "4e", 0.1757, 0.6681, 0.4734], ["N", "4e", 0.3751, 0.0725, 0.3419], ["H", "4e", 0.0464, 0.5064, 0.7845], ["H", "4e", 0.2692, 0.6365, 0.0685], ["S", "4e", 0.29, 0.1734, 0.8188]], "relaxed_in": "r²SCAN+rVV10", "starting_structure": "a measured one from the Crystallography Open Database"}, "ground_state": {"method": "r²SCAN+rVV10", "program": "dft", "energy_above_hull_meV_per_atom": 268, "magnetic_order": "none"}, "notes_on_the_results": {"notes": ["ε∞ is 4.11 and ε₀ is 4.71, and 1/ε∞ − 1/ε₀, as a mean over directions, is 0.0332. The longitudinal polar modes that screen most lie between 13 and 57 meV. One mean stands for them only roughly.", "Electrons, at a point near k = (0.52, 0, −0.3): the conductivity mass is 4.3, and α uses ⟨√m⟩² = 5.5. Summed over the polar modes, α is 2.30, and with a mean phonon of 21 meV the length √(ħ/2mω) is 5.7 Å. The polaron is bound by 50.3 meV, and its mass is 7.7. With the band's anisotropy, the coupling adds to the polaron's mass, to first order, as α = 2.90 would in a round band. By direction and band, the masses run from about 1.7 to 41 or more, so one mass stands for them only roughly. So heavy a carrier, with so short a length, may really be a small polaron, which this model doesn't describe. The band is no ellipsoid, and by a rough estimate its warping could change the polaron's mass by a tenth to a fifth. None of these numbers for the electrons counts as a value, since in some directions their band turns back short of the energy at which its mass is fitted, so that the fitted masses jump from one direction to the next.", "Holes, at the zone-boundary point k = (0.5, 0, 0): the conductivity mass is 1.8, and α uses ⟨√m⟩² = 2.0, over 2 bands. Summed over the polar modes, α is 1.35, and with a mean phonon of 21 meV the length √(ħ/2mω) is 9.4 Å. The polaron is bound by 29.5 meV, and its mass is 2.3. By direction and band, the masses run from about 0.75 to 4.5 or more, so one mass stands for them only roughly.", "Each band within 0.12 eV of an edge is calculated out to 0.4 Å⁻¹ from it, and interpolated smoothly between the calculated directions. The conductivity mass is from the carriers' mean squared speed in those bands, by Boltzmann's weights. Their kT is set to two fifths of the phonons' energy, so that a parabolic band's current would be carried at that energy.", "For the coupling and the range of masses, a band is taken as a parabola in each direction, which understates α and the polaron's mass where it flattens further out. Where it doesn't reach the phonons' energy, the parabola is fitted where it comes nearest to that, and is rough. In the coupling, a split-off band counts by its Boltzmann factor at 300 K, or is left out if it's over 0.04 eV away and flat in some direction. A polaron's mass is the conductivity mass times the factor that Feynman's whole solution gives for the ellipsoid that best fits its band.", "With so narrow a calculated gap, ε∞ and a light band's mass can be far off, and the polarons' values with them."]}, "run_times": {"this_property": ["r²SCAN+rVV10 finite-difference Γ-point phonons with their ground state (36 atoms, 60 k-points): 21 min on 16 vCPUs (Intel Xeon).", "r²SCAN DFPT permittivity and Born charges with their ground state (36 atoms, 60 k-points, further k-points of its own for the field's response): 38 s on 16 vCPUs (Intel Xeon).", "r²SCAN+rVV10 single point with band energies, 3 runs (36 atoms, 24 k-points): from 8 s (bands at 1 k-point) to 28 s (bands at 197 k-points) on 16 vCPUs (Intel Xeon), summing to 61 s.", "Together these used 6.1 vCPU-hours."]}}